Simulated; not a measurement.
{"formula": "ZrZnIn", "space_group": "P6_3/mmc", "property": "orbital make-up of the electronic states", "method": {"name": "r²SCAN, with Löwdin's projections of the states", "program": "our DFT code", "known_error": "In our tests on 61 crystals, our DFT code and VASP agreed within 0.05 eV on a centre and 1 point on a share nine times in ten, but another choice of orbitals often changes a share by 10 to 60% of itself, and typically moves a centre by 0.1 eV, or by 0.3 for an early metal's d and 0.7 for a metal's p."}, "notes": ["Our DFT code projects the states on free atoms' orbitals, made orthogonal by Löwdin's method, and our own script averages over energy, so counts and shares are approximate.", "A shell's centre is the mean energy of the middle 80% of its filled states, over all its element's atoms, and its marks are the means around their 10% and 90% points. Its count includes its share of the bonds, so a formally empty shell has one too.", "In our tests against measurement (in arXiv:1505.05245 and arXiv:2007.11150), r²SCAN put the d states of Zn and Cd 1.6 to 3.2 eV too high.", "Energies are from the Fermi level, and states are counted down to −17 eV. A shell may have gaps between its marks, so its centre is a mean and needn't be a level. Weight in a distant band can pull a mark far out, and the centre too.", "Densities of states are of both spins, and are converged to about 5%, except beside narrow peaks and in dips. Those at the Fermi level are averaged over about 0.1 eV, so beside a steep edge they take in its tail.", "The rest of the states lies in shells that aren't named, such as most elements' outer s, or in no orbital, as between the atoms. Most metals' empty p shells aren't projected on, so their neighbours' counts and shares take in part of that weight.", "These states are calculated without spin–orbit coupling, which would split In 5p."], "values": {"filled_shells": {"Zr 4d": {"electrons_per_atom": 3.3, "centre_eV": -1.88, "lower_mark_eV": -5.6, "upper_mark_eV": -0.4}, "Zn 3d": {"electrons_per_atom": 9.9, "centre_eV": -7.67, "lower_mark_eV": -7.9, "upper_mark_eV": -7.4}, "In 5s": {"electrons_per_atom": 1.2, "centre_eV": -6.54, "lower_mark_eV": -8.6, "upper_mark_eV": -3.4}, "In 5p": {"electrons_per_atom": 2.9, "centre_eV": -2.87, "lower_mark_eV": -6.6, "upper_mark_eV": -1.0}}, "states_at_the_fermi_level_per_eV_per_atom": 0.33, "mean_states_per_eV_per_atom_in_ranges_from_the_fermi_level": {"−1.5 to 0 eV": 0.56, "−0.3 to 0 eV": 0.41, "0 to 0.3 eV": 0.28, "0 to 1.5 eV": 0.55}, "shares_at_the_fermi_level_percent": {"Zr 4d": 78, "In 5p": 9, "Zn 3d": 1, "In 5s": 1, "the rest": 11}, "states_at_the_fermi_level_per_eV_per_atom_of_its_element": {"Zr 4d": 0.78, "Zn 3d": 0.011, "In 5s": 0.008, "In 5p": 0.092}}, "structure": {"cell": {"a": 4.546, "c": 6.514}, "sites": [["Zr", "2a", 0, 0, 0], ["Zn", "2c", "1/3", "2/3", 0.25], ["In", "2d", "1/3", "2/3", 0.75]], "relaxed_in": "r²SCAN", "starting_structure": "a calculated one from the Alexandria database"}, "ground_state": {"method": "r²SCAN", "program": "our DFT code", "energy_above_hull_meV_per_atom": 29, "magnetic_order": "none"}, "notes_on_the_results": {"notes": ["Within 1.5 eV of the Fermi level the density of states, per eV and atom and averaged over about 0.1 eV, is highest (1.07) at +1.00 eV. Within 1.5 eV of the Fermi level it is lowest (0.25) at +0.35 eV.", "The remaining notes are on the crystal's structure and ground state.", "Another structure of this formula, one from OQMD in space group Cmmm, lies 6 meV per atom below the crystal."]}, "run_times": {"this_property": ["Our DFT code, r²SCAN single point with density of states (6 atoms, 486 k-points, 2,890-point k-mesh for the density of states): 17 s on 4 vCPUs (AMD EPYC)."]}}